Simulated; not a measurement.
{"formula": "CuCrZrS4", "space_group": "P2", "property": "refractive index and optical absorption", "method": {"name": "r²SCAN by independent particles, moved to HSE06's gap, without excitons, local fields, phonons or spin–orbit coupling", "program": "dft", "known_error": "We have no test on magnets, and in our tests on 54 other crystals with direct gaps over 1.2 eV, it missed the refractive index measured below the gap by 3% on average."}, "notes": ["In a magnet one shift for all transitions is crude, and those within an ion's own shell, which colour many such crystals, are missing.", "HSE06 can open a false gap in a magnetic chalcogenide, pnictide or intermetallic compound of V, Cr, Fe, Co or Ni that is really a metal, or make a real gap far too wide: in one of our tests three times the measured one.", "The onsets share the error of HSE06's gap. In our tests on 44 magnetic insulators of 3d metals, HSE06 missed the measured gap, mostly an edge of absorption, by 0.7 eV on average, and was usually too wide.", "The remaining notes are on the crystal's structure and ground state.", "r²SCAN can choose the wrong magnetic order, or give one to a crystal that really has none."], "caution": "The crystal's structure or ground state is in some doubt; see the notes after the results.", "values": {"refractive_index_at_long_wavelengths": 3.2, "electronic_permittivity": 10.2, "refractive_index_at_589_nm": 4.04, "refractive_index_at_589_nm_by_polarisation": {"along b": 3.94, "at 45° from c": 3.97, "at 37° from a": 4.26}, "birefringence_at_long_wavelengths": 0.203, "birefringence_at_589_nm": 0.315, "abbe_number": null, "onset_of_direct_absorption_at_1_per_μm_eV": 1.66, "onset_above_band_gap_eV": 0.21, "onset_of_direct_absorption_at_10_per_μm_eV": 1.95, "direct_absorption_at_589_nm_per_μm": 22, "efficiency_of_an_ideal_solar_cell_0.5_μm_thick_by_direct_absorption_percent": 24.7}, "structure": {"cell": {"a": 5.971, "b": 7.225, "c": 6.11, "beta": 97.44}, "sites": [["Cu", "1a", 0, 0, 0], ["Cu", "1a", 0, 0.4535, 0], ["Cr", "1c", 0.5, 0.3828, 0], ["Cr", "1d", 0.5, 0.1276, 0.5], ["Zr", "1c", 0.5, 0.8965, 0], ["Zr", "1d", 0.5, 0.62, 0.5], ["S", "2e", 0.2544, 0.8907, 0.3113], ["S", "2e", 0.2554, 0.6236, 0.8148], ["S", "2e", 0.2624, 0.1471, 0.7976], ["S", "2e", 0.2696, 0.369, 0.2959]], "relaxed_in": "r²SCAN", "starting_structure": "a calculated one from the Alexandria database"}, "ground_state": {"method": "r²SCAN", "program": "dft", "energy_above_hull_meV_per_atom": 76, "magnetic_order": "antiferromagnetic"}, "notes_on_the_results": {"notes": ["Every transition is moved up by 0.64 eV, which makes the least direct gap 1.64 eV, as in HSE06. The band gap in HSE06 is 1.44 eV, and without phonons nothing is absorbed between the two.", "The transition across r²SCAN's least direct gap is weak: its Kane energy 2|p|²/m is 0.16 eV, as a mean over polarisations. The first transition at that point whose mean Kane energy is 1 eV or more lies 1.15 eV higher.", "Some polarisation reaches 1 per μm at 1.64 eV, and at 1.72 eV all of them do, a spread of 0.08 eV. The first polarisation lies at 29° from c and the last along b, 90° apart.", "Up to 9 eV, the mean ε₂, smoothed by 0.1 eV, has peaks of 11 at 2.7 eV and 8.2 at 5.1 eV.", "Light of 589 nm lies above the direct gap, so the index there is the real part of a complex one, which we haven't tested and which can change fast with the wavelength. The mean index doesn't rise from 656 nm to 486, where it is 4.13 and 3.70, so it has no Abbe number.", "Sunlight (AM1.5G) offers 31.1 mA/cm² above the band gap of 1.44 eV, of which a film 500 nm thick on a mirror, with no reflection at its front, absorbs 23.5 by direct transitions. With only the radiative loss of a perfect absorber with that gap, a film's efficiency would be 24.7%.", "The remaining notes are on the crystal's structure and ground state.", "The crystal lies 76 meV per atom above another structure of this formula, one from the Materials Project in space group Imma.", "Without a U, the gap in r²SCAN of a compound with moments on an open d shell can be several times too narrow."]}, "run_times": {"this_property": ["HSE06 single point with band energies (28 atoms, 16 k-points, bands at 10 k-points, spin-polarised): 2.0 min on 32 vCPUs (Intel Xeon).", "r²SCAN single point with independent-particle optics (28 atoms, 80 k-points, 40-point k-mesh for the optics, 280 bands, k·p interpolation between the k-points, spin-polarised): 4.6 min on 16 vCPUs (Intel Xeon).", "r²SCAN single point with independent-particle optics (28 atoms, 80 k-points, 1 k-point for the optics, 79 empty bands, spin-polarised): 3.2 min on 16 vCPUs (Intel Xeon).", "Together these used 3.1 vCPU-hours."]}}